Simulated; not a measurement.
{"formula": "CaO", "space_group": "Fm-3m", "property": "the electronic and static permittivities, Born charges and optical vibrations at Γ", "method": {"name": "the dielectric response, starting from the crystal as relaxed in RPBE", "program": "our DFT code", "run_in": "RPBE", "as_run": ["Our DFT code calculated the response to a field and the vibrations at Γ by perturbation theory in RPBE, for the relaxed crystal."], "by_quantity": ["birefringence: RPBE, of the electrons alone, at long wavelengths; in size", "refractive index: RPBE, of the electrons alone, at long wavelengths"], "in_general": "Perturbation theory gives the electronic permittivity and, except in most magnets, the Born charges. Where it can't take the ground state's functional, another stands in. Harmonic vibrations give the ions' part. Against measurements, r²SCAN's electronic permittivity was typically 5% off (HSE06's 2%), at worst 31% high or 66% low, and the top frequency 3%. Across 120 crystals, r²SCAN's static permittivity was typically 4% off below 20, and 21% above. Our DFT code gives the electrons' response and force constants. A repeat uses VASP. Our own scripts take slopes where runs give only forces or Berry phases, impose symmetry and sum rules, find the modes, and apply Gonze and Lee's formulas."}, "notes": ["Our DFT code calculated the response to a field and the vibrations at Γ by perturbation theory in RPBE, for the relaxed crystal."], "structure": {"cell": {"a": 4.889}, "sites": [["Ca", "4a", 0, 0, 0], ["O", "4b", 0.5, 0.5, 0.5]], "relaxed_in": "RPBE", "starting_structure": "a measured one from the Crystallography Open Database"}, "values": {"electronic_permittivity": 3.74, "static_permittivity": 18.5, "refractive_index": 1.935, "birefringence": 0, "lowest_optical_vibration_at_Γ_in_cm⁻¹": 235, "highest_vibration_at_Γ_without_the_longitudinal_shift_in_cm⁻¹": 235, "highest_vibration_at_Γ_with_the_longitudinal_shift_in_cm⁻¹": 522}, "notes_on_the_results": {"notes": ["Electronic permittivity ε∞, with the ions held: 3.74. Well below the gap and above the vibrations, the mean gives a refractive index of 1.935.", "Born charges in e, as means over directions: Ca +2.35, O −2.35.", "Static permittivity, with the ions free and the cell held: 18.5. The ions' part comes from the vibration at 235 cm⁻¹, whose kinetic energy is 71% O and 29% Ca.", "Optical vibrations at Γ, without the longitudinal shift, in cm⁻¹: 235* (×3). Those marked * are infrared-active. With the field that a long polar wave brings, the highest frequency in any direction is 522 cm⁻¹."]}, "run_times": {"this_calculation": ["Our DFT code, RPBE DFPT Γ-point phonons, permittivity and Born charges with their ground state (2 atoms, 7×7×7 k-mesh, 8×8×8 k-mesh for the field's response in a reduced basis): 18 s on 4 vCPUs (Intel Xeon)."]}}